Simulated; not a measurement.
{"formula": "PuP2O6F2", "space_group": "C2/m", "property": "band gap", "method": {"name": "HSE06, without phonons or spin–orbit coupling", "program": "dft", "known_error": "We have no test on such magnets, and in our tests on four magnetic dioxides of actinides HSE06 missed the measured gap by 0.3 eV on average."}, "notes": ["The least direct gap is taken within one spin.", "Spin–orbit coupling, which is left out, splits a partly filled f shell, and may change this gap markedly.", "Coordinates of k are in the reciprocal axes of the conventional cell.", "The remaining notes are on the crystal's structure and ground state.", "A partly filled 5f shell has several states in r²SCAN, and a calculation can end in one that is up to 0.1 eV per atom above the lowest, with another gap and another ranking of the magnetic orders. An order of the 5f electrons can distort a crystal far more here than it really does: in our tests it strained a cubic one by 3.5%.", "r²SCAN puts the filled 5f levels of plutonium too high and the empty ones too low, so the real gap may be much wider than r²SCAN's, as it was by 1.5 to 2 eV in our tests of three dioxides.", "r²SCAN+rVV10 can choose the wrong magnetic order, or give one to a crystal that really has none."], "caution": "The crystal's structure or ground state is in some doubt; see the notes after the results.", "values": {"band_gap_eV": 3.0, "gap_type": "indirect", "valence_top_at": "zone-boundary point k = (0, 0, 0.5)", "conduction_bottom_at": "zone-boundary point k = (1, 0, −0.5)", "least_direct_gap_eV": 3.2, "least_direct_gap_at": "zone-boundary point k = (0, 0, 0.5)", "band_gap_with_spin_orbit_eV": null}, "structure": {"cell": {"a": 9.75, "b": 5.784, "c": 5.453, "beta": 91.52}, "sites": [["Pu", "2a", 0, 0, 0], ["P", "4i", 0.3422, 0, 0.708], ["O", "4i", 0.2031, 0, 0.8246], ["O", "8j", 0.0764, 0.2815, 0.2431], ["F", "4i", 0.3132, 0, 0.4265]], "relaxed_in": "r²SCAN+rVV10", "starting_structure": "a calculated one, made by putting other elements into a structure from the Materials Project or the Crystallography Open Database and relaxing it with the learned potential PET-OMat"}, "ground_state": {"method": "r²SCAN+rVV10", "program": "dft", "energy_above_hull_meV_per_atom": 0, "band_gap_eV": 1.19, "band_gap_with_spin_orbit_eV": 1.1, "magnetic_order": "ferromagnetic", "kind_of_order_is_decided_in_this_method": false}, "notes_on_the_results": {"notes": ["Both edges belong to the majority spin.", "HSE06 with spin–orbit coupling isn't set up here for magnets. The change that the coupling makes in r²SCAN+rVV10 would leave a gap of 2.91 eV, but what it does to this partly filled shell there needn't hold in HSE06.", "The remaining notes are on the crystal's structure and ground state.", "The crystal's relaxation began in space group P-3m1 with 11 atoms in the primitive cell, and didn't keep that symmetry.", "The ground state's moments on plutonium are the spins alone, without the orbital moments that spin–orbit coupling brings. The real moments on plutonium, and their order, may be quite different, or they may vanish.", "The magnetic order is undecided, since an order that lay near or below parallel spins in rougher runs has no final run on this structure.", "A run with spin–orbit coupling can settle in several states, so it was started both afresh and from the saved density of a run without the coupling. The start from the density gives the values with the coupling, since it ended 50 meV per Pu atom below the fresh start, which had a gap of 1.28 eV. These starts can't rule out a still lower state. Each run that read the density was on the DFT code, and its time includes a repeat of the run that saved it."]}, "run_times": {"this_property": ["HSE06 single point with band energies, 2 runs (11 atoms, 50 k-points, bands at 5 k-points, spin-polarised): 4.0 to 4.7 min each on 16 vCPUs (AMD EPYC).", "PBEsol+U single point, 2 runs (11 atoms, 18 k-points, spin-polarised): 7 to 8 s each on 4 vCPUs (AMD EPYC).", "PBEsol+U search for the lowest filling of the orbitals (11 atoms, 18 k-points, spin-polarised, light settings): 18 s on 4 vCPUs (AMD EPYC).", "Together these used 2.3 vCPU-hours."]}}